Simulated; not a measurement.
{"formula": "Ni2Pt", "space_group": "Cmcm", "property": "relaxed structure and formation energy", "method": {"name": "r²SCAN", "program": "dft", "known_error": "On magnetic metals in our tests, it missed measured formation enthalpies by 0.08 eV per atom and volumes by 2% on average. Its competing phases and elements may have used any of our builds. Put on one zero, their energies agreed within 0.13 meV per atom in nine of ten, but about one magnetic run in fifty ended in another state."}, "notes": ["A learned potential took the relaxation's first steps, and DFT finished it. No distortion of lower symmetry was looked for, except any that an order of spins or orbitals brings, so the crystal may be unstable against one.", "The values with spin–orbit coupling rest on a further run, with no atom moved and the spins started along c. All the others leave it out.", "The hull is built from a list of measured and predicted phases of these elements, in the same method. Most of those were relaxed by a learned potential and then loosely by DFT, which in a few left the potential's cell as it was.", "In our tests the cohesive energies of 22 transition metals missed by 0.4 eV per atom on average, and a compound carries its elements' errors in proportion.", "The states at the Fermi level are averaged over about 0.1 eV.", "The formation energy is relative to ferromagnetic fcc Ni and fcc Pt.", "r²SCAN can give a metal moments that are too large, or that the real one lacks, and can choose the wrong order."], "values": {"formation_energy_eV_per_atom": -0.044, "energy_above_hull_meV_per_atom": 60, "cohesive_energy_eV_per_atom": 5.04, "band_gap_eV": 0.0, "states_at_fermi_level_per_eV_per_atom": 1.16, "unenhanced_sommerfeld_coefficient_mJ_per_K2_per_mol_of_atoms": 2.74, "density_g_per_cm3": 14.01, "volume_Å3_per_atom": 12.34, "magnetic_order": "ferromagnetic", "kind_of_order_is_decided_in_this_method": true, "net_moment_μB_per_formula_unit": 1.99, "formation_energy_with_spin_orbit_eV_per_atom": -0.042, "band_gap_with_spin_orbit_eV": 0.0, "states_at_fermi_level_with_spin_orbit_per_eV_per_atom": 1.2, "dimensions_of_bonding": 3, "is_polar": false, "nearest_neighbours_Å": {"Ni–Pt": 2.55}, "neighbours": {"Ni": "5 Pt (2 at 2.55, 2 at 2.59 and 1 at 2.62 Å) and 7 Ni at 2.55 to 2.67 Å [anticuboctahedron]", "Pt": "10 Ni (4 at 2.55, 4 at 2.59 and 2 at 2.62 Å) and 2 Pt at 2.72 Å [anticuboctahedron]"}, "lowest_mixture_of_other_formulas": [{"formula": "Ni3Pt", "space_group": "Pm-3m", "share_of_atoms": 0.667, "formation_energy_eV_per_atom": -0.09, "structure_is_from": "the Materials Project"}, {"formula": "NiPt", "space_group": "P4/mmm", "share_of_atoms": 0.333, "formation_energy_eV_per_atom": -0.132, "structure_is_from": "the Materials Project"}], "energy_above_that_mixture_meV_per_atom": 60}, "structure": {"cell": {"a": 7.707, "b": 4.457, "c": 4.312}, "sites": [["Ni", "8g", 0.1692, 0.1768, 0.25], ["Pt", "4c", 0, 0.6863, 0.25]], "relaxed_in": "r²SCAN", "before_relaxation": {"source": "a calculated one from the Alexandria database", "space_group": "Cmcm", "cell": {"a": 7.832, "b": 4.498, "c": 4.319}, "sites": [["Ni", "8g", 0.1699, 0.1719, 0.25], ["Pt", "4c", 0, 0.6822, 0.25]]}}, "notes_on_the_results": {"notes": ["Another structure of this formula, one from Alexandria in space group Cmcm too but with its atoms arranged differently, lies 53 meV per atom below the crystal. That structure has a formation energy of −0.097 eV per atom and 12.3 Å³ per atom, and is listed with 6 atoms in its primitive cell. On its own mesh of k-points, that structure's gap is zero in r²SCAN."]}, "run_times": {"relaxation_and_ground_state": ["The learned potential PET-OMat, first guess at the structure, which DFT may not use (6 atoms): 8 s on 4 vCPUs (AMD EPYC).", "r²SCAN single point, 15 runs: from 5 s (6 atoms, 448 k-points, light settings) to 55 s (12 atoms, 224 k-points, spin-polarised, light settings) on 4 vCPUs, summing to 5.4 min.", "r²SCAN single point, 7 runs (12 atoms, spin-polarised): from 7 s (240 k-points, light settings) to 40 s (605 k-points) on 16 vCPUs, summing to 2.6 min.", "r²SCAN relaxation, 5 runs (spin-polarised): from 20 s (6 atoms, 560 k-points, 7 steps) to 62 s (12 atoms, 630 k-points, 5 steps) on 16 vCPUs, summing to 3.4 min.", "r²SCAN single point with band energies (6 atoms, 1,152 k-points, bands at 430 k-points, spin-polarised): 27 s on 16 vCPUs (Intel Xeon).", "r²SCAN single point with density of states (6 atoms, 7×7×7 k-mesh, 14×14×14 k-mesh for the density of states, spin-polarised): 10 s on 16 vCPUs (Intel Xeon).", "r²SCAN+SOC single point with density of states (6 atoms, 7×7×7 k-mesh, 14×14×14 k-mesh for the density of states): 59 s on 16 vCPUs (Intel Xeon).", "Together these used 2.4 vCPU-hours."]}}